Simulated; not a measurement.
{"formula": "TaMoS4", "space_group": "Cm", "property": "refractive index and optical absorption", "method": {"name": "r²SCAN+rVV10 by independent particles, moved to HSE06's gap, without excitons, local fields, phonons or spin–orbit coupling", "program": "dft", "known_error": "In our test on PbTe, whose gap spin–orbit coupling nearly closes, this method falsely made it a solar cell of 28% efficiency."}, "notes": ["Spin–orbit coupling, which is left out, may change the gap and this spectrum.", "The onsets share the error of HSE06's gap. We have no test on such magnets, and in our tests on 44 magnetic insulators of 3d metals HSE06 missed the measured gap by 0.7 eV on average.", "The remaining notes are on the crystal's structure and ground state.", "With spin–orbit coupling a gap in r²SCAN+rVV10 is usually too narrow, so it needn't be nearer the real one than the gap without.", "r²SCAN+rVV10 can choose the wrong magnetic order, or give one to a crystal that really has none."], "caution": "Some of these results are doubtful; see the notes after them.", "structure": {"cell": {"a": 12.321, "b": 3.263, "c": 5.657, "beta": 98.88}, "sites": [["Ta", "2a", 0, 0, 0], ["Mo", "2a", 0.5001, 0, 0.4912], ["S", "2a", 0.1255, 0, 0.7007], ["S", "2a", 0.372, 0, 0.121], ["S", "2a", 0.6284, 0, 0.2073], ["S", "2a", 0.875, 0, 0.6165]], "relaxed_in": "r²SCAN+rVV10", "starting_structure": "a calculated one from the Alexandria database"}, "values": {"refractive_index_at_long_wavelengths": 4.9, "electronic_permittivity": 24.0, "refractive_index_at_589_nm": 2.98, "refractive_index_at_589_nm_by_polarisation": {"perpendicular to the bc plane": 2.58, "along c": 3.0, "along b": 3.31}, "birefringence_at_long_wavelengths": 2.061, "birefringence_at_589_nm": 0.737, "abbe_number": null, "onset_of_direct_absorption_at_1_per_μm_eV": 0.75, "onset_above_band_gap_eV": 0.14, "onset_of_direct_absorption_at_10_per_μm_eV": 0.75, "direct_absorption_at_589_nm_per_μm": 2.0, "efficiency_of_an_ideal_solar_cell_0.5_μm_thick_by_direct_absorption_percent": 17.2}, "ground_state": {"method": "r²SCAN+rVV10", "program": "dft", "energy_above_hull_meV_per_atom": 9, "magnetic_order": "antiferromagnetic"}, "notes_on_the_results": {"notes": ["Spin–orbit coupling takes much of r²SCAN+rVV10's gap, so this spectrum, which lacks it, may be far from the real one.", "Every transition is moved up by 0.44 eV, which makes the least direct gap 0.75 eV, as in HSE06. The band gap in HSE06 is 0.61 eV, and without phonons nothing is absorbed between the two.", "The transition across r²SCAN+rVV10's least direct gap is weak: its Kane energy 2|p|²/m is 0.33 eV, as a mean over polarisations. The first transition at that point whose mean Kane energy is 1 eV or more lies 2.94 eV higher. But absorption is strong just above that gap, so the transition across the least direct gap doesn't describe the edge.", "The polarisations' onsets lie close together: their spread, from where one reaches 1 per μm to where all do, is 0.01 eV.", "Up to 8 eV, the mean ε₂, smoothed by 0.1 eV, has peaks of 42 at 0.8 eV, 10 at 3.1 eV, 12 at 4.5 eV and 12 at 6.4 eV.", "Light of 589 nm lies above the direct gap, so the index there is the real part of a complex one, which we haven't tested and which can change fast with the wavelength. The mean index rises by 1.2072 from 656 to 486 nm, for an Abbe number of 1.6, which doesn't count, since the crystal absorbs at or near those wavelengths.", "Sunlight (AM1.5G) offers 62.0 mA/cm² above the band gap of 0.61 eV, of which a film 500 nm thick on a mirror, with no reflection at its front, absorbs 55.9 by direct transitions. With only the radiative loss of a perfect absorber with that gap, a film's efficiency would be 17.2%. That is as uncertain as the absorption near the edge.", "The shift exceeds the gap that it corrects, so the strength of the absorption near the edge is uncertain. Where that absorption is strong, the index is uncertain too, even at long wavelengths. In a magnet one shift for all transitions is crude, and those within an ion's own shell, which colour many such crystals, are missing. Its magnetic order, with its orbitals, has less symmetry than the given structure, and so adds to any difference between polarisations. Domains, or warmth, would average that part out. Local fields would lower the index and the absorption most for light polarised perpendicular to its layers. In our tests on four layered semiconductors, that index less the one within the layers was 0.2 to 0.6 too high, so a large birefringence may be half the real one, and a small one many times too small or of the wrong sign.", "HSE06 can hold up moments and open a false gap in a compound of a 4d or 5d metal that is really a metal, as many ruthenates and molybdates are.", "The remaining notes are on the crystal's structure and ground state.", "In r²SCAN+rVV10, a gap as narrow as this crystal's is often half the real one, or less."]}, "run_times": {"this_property": ["HSE06 single point with band energies, 5 runs (12 atoms, 36 k-points, spin-polarised): from 57 s (bands at 14 k-points) to 73 s (bands at 13 k-points) on 16 vCPUs (AMD EPYC), summing to 5.2 min.", "PBEsol+U single point, 2 runs (12 atoms, 18 k-points, spin-polarised): 10 to 11 s each on 4 vCPUs (AMD EPYC).", "PBEsol+U search for the lowest filling of the orbitals (12 atoms, 18 k-points, spin-polarised, light settings): 27 s on 4 vCPUs (AMD EPYC).", "r²SCAN+rVV10 single point with independent-particle optics (12 atoms, 480 k-points, 116 bands, k·p interpolation between the k-points, spin-polarised): 3.2 min on 16 vCPUs (AMD EPYC).", "r²SCAN+rVV10 single point with independent-particle optics (12 atoms, 480 k-points, 1 k-point for the optics, 35 empty bands, spin-polarised): 2.1 min on 16 vCPUs (AMD EPYC).", "Together these used 2.9 vCPU-hours."]}}